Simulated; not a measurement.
{"formula": "Fe3Pt2", "space_group": "I4/mmm", "property": "relaxed structure and formation energy", "method": {"name": "r²SCAN", "program": "our DFT code", "known_error": "On magnetic metals in our tests, it missed measured formation enthalpies by 0.08 eV per atom and volumes by 2% on average. Its competing phases and elements may have used one too. Put on one zero, their energies agreed within 0.13 meV per atom in nine of ten, but about one magnetic run in fifty ended in another state."}, "notes": ["A learned potential took the relaxation's first steps, and DFT finished it. No distortion of lower symmetry was looked for, except any that an order of spins or orbitals brings, so the crystal may be unstable against one.", "The values with spin–orbit coupling rest on a further run, with no atom moved and the spins started along c. All the others leave it out. In our tests on six compounds, our DFT code and VASP differed by 0.01 eV per atom on average in the coupling's effect on the formation energy.", "The hull is built from a list of measured and predicted phases of these elements, in the same method. Most of those were relaxed by a learned potential and then loosely by DFT, which in a few left the potential's cell as it was.", "In our tests the cohesive energies of 22 transition metals missed by 0.4 eV per atom on average, and a compound carries its elements' errors in proportion.", "The states at the Fermi level are averaged over about 0.1 eV.", "A label such as Fe1 counts that element's sites, in the structure's order.", "The formation energy is relative to ferromagnetic bcc Fe and fcc Pt.", "r²SCAN puts the magnetic metals Cr, Fe and Co too low in energy beside many of their compounds, so one that has been made can seem unstable, most of all where that element is among its competing phases. In our tests, the formation energies of CoSb, Co₂P, Zr₂Co, HfCo₂, FeGe, FeSi and Cr₃Si lay about 0.1 to 0.2 eV per atom above measured ones, but those of Pt's alloys with Cr or Fe (CrPt₃, FePt, FePt₃ and Fe₃Pt) lay about as far below.", "r²SCAN can give a metal moments that are too large, or that the real one lacks, and can choose the wrong order."], "caution": "Some of these results are doubtful; see the notes after them.", "structure": {"cell": {"a": 2.747, "c": 18.068}, "sites": [["Fe", "2a", 0, 0, 0], ["Fe", "4e", 0, 0, 0.2039], ["Pt", "4e", 0, 0, 0.3954]], "relaxed_in": "r²SCAN", "before_relaxation": {"source": "a calculated one from the Alexandria database", "space_group": "I4/mmm", "cell": {"a": 2.693, "c": 18.879}, "sites": [["Fe", "2a", 0, 0, 0], ["Fe", "4e", 0, 0, 0.2022], ["Pt", "4e", 0, 0, 0.3983]]}}, "values": {"formation_energy_eV_per_atom": -0.261, "energy_above_hull_meV_per_atom": 26, "cohesive_energy_eV_per_atom": 5.33, "band_gap_eV": 0.0, "states_at_fermi_level_per_eV_per_atom": 0.55, "unenhanced_sommerfeld_coefficient_mJ_per_K2_per_mol_of_atoms": 1.29, "density_g_per_cm3": 13.58, "volume_Å3_per_atom": 13.64, "magnetic_order": "ferromagnetic", "kind_of_order_is_decided_in_this_method": true, "net_moment_μB_per_formula_unit": 10.17, "formation_energy_with_spin_orbit_eV_per_atom": -0.25, "band_gap_with_spin_orbit_eV": 0.0, "states_at_fermi_level_with_spin_orbit_per_eV_per_atom": 0.53, "dimensions_of_bonding": 3, "is_polar": false, "nearest_neighbours_Å": {"Fe–Fe": 2.56, "Fe–Pt": 2.65}, "neighbours": {"Fe1": "8 Pt at 2.71 Å and 4 Fe at 2.75 Å [cuboctahedron]", "Fe2": "8 Fe (4 at 2.56 and 4 at 2.75 Å) and 4 Pt at 2.65 Å [cuboctahedron]", "Pt": "8 Fe (4 at 2.65 and 4 at 2.71 Å) and 4 Pt at 2.75 Å [cuboctahedron]"}, "lowest_mixture_of_other_formulas": [{"formula": "FePt", "space_group": "P4/mmm", "share_of_atoms": 0.6, "formation_energy_eV_per_atom": -0.341, "structure_is_from": "the Materials Project"}, {"formula": "Fe3Pt", "space_group": "Pm-3n", "share_of_atoms": 0.4, "formation_energy_eV_per_atom": -0.207, "structure_is_from": "Alexandria"}], "energy_above_that_mixture_meV_per_atom": 26}, "notes_on_the_results": {"notes": ["Another structure of this formula, one built by analogy with a form of Fe₃Ni₂, in space group P4/mmm, lies 10 meV per atom below the crystal. That structure has a formation energy of −0.271 eV per atom and 13.5 Å³ per atom, and is listed with 10 atoms in its primitive cell. On its own mesh of k-points, that structure's gap is zero in r²SCAN.", "The Fe₃Pt in the mixture lies 52 meV per atom below a measured form, which is in space group Pm-3m (COD 1523353)."]}, "run_times": {"relaxation_and_ground_state": ["The learned potential PET-OMat, first guess at the structure, which DFT may not use (5 atoms): 7 s on 4 vCPUs (AMD EPYC).", "Our DFT code, r²SCAN single point, 17 runs: from 5 s (5 atoms, 675 k-points, spin-polarised, light settings) to 80 s (20 atoms, 288 k-points, spin-polarised, light settings) on 4 vCPUs, summing to 4.5 min.", "Our DFT code, r²SCAN relaxation, 3 runs (5 atoms, spin-polarised, 6 steps): from 18 s (675 k-points) to 29 s (1,323 k-points) on 4 vCPUs (Intel Xeon 6975P-C), summing to 69 s.", "Our DFT code, r²SCAN relaxation, 2 runs (spin-polarised, 6 steps): 6 s (5 atoms, 675 k-points) and 9 s (10 atoms, 288 k-points) on 16 vCPUs (AMD EPYC).", "Our DFT code, r²SCAN single point, 2 runs (spin-polarised, light settings): 27 s (5 atoms, 675 k-points) and 1.7 min (10 atoms, 400 k-points) on 4 vCPUs (Intel Xeon).", "Our DFT code, r²SCAN single point with band energies (5 atoms, 1,323 k-points, bands at 292 k-points, spin-polarised): 29 s on 4 vCPUs (Intel Xeon 6975P-C).", "Our DFT code, r²SCAN single point with density of states (5 atoms, 288 k-points, 2,304-point k-mesh for the density of states, spin-polarised): 15 s on 4 vCPUs (Intel Xeon 6975P-C).", "Our DFT code, r²SCAN+SOC single point with density of states (5 atoms, 288 k-points, 2,304-point k-mesh for the density of states): 2.4 min on 4 vCPUs (Intel Xeon 6975P-C).", "Together these used 48 vCPU-minutes."]}}